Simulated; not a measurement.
{"formula": "BaAgBiTe3", "space_group": "P2_1/m", "property": "Seebeck coefficient against doping and temperature", "of": {"carriers": "electrons"}, "method": {"name": "Boltzmann equation at a constant relaxation time, on HSE06's bands with spin–orbit coupling, as our own script fitted them to its levels and r²SCAN's", "program": "The DFT code and BoltzTraP2 26.3.1", "known_error": "In our tests on 16 doped crystals with gaps under 1 eV in r²SCAN, it missed 66 measured coefficients by 20 μV/K in the median, and nine in ten by under 70. Our checks add no k-points between the lines that a note describes, so a value can occasionally be off by several times what they show, above all where many bands cross near an edge, as in a supercell."}, "notes": ["The undoped values hang on the gap, and the coefficient above all on the assumption that electrons and holes have the same relaxation time. At 300 K they hold only for a perfect crystal, since a real one's defects can outnumber so few carriers.", "Each mass is that of one parabolic band with as many electrons and the same conductivity or Seebeck coefficient. Those are of the electrons alone, and count the undoped crystal's own among them.", "While one sign of carrier conducts, the coefficient depends on how the relaxation time changes with energy, and not on its length. The second set of values has scattering in proportion to the density of states, which in doped crystals missed measurements by more, nearly always falling short, and sometimes had the wrong sign.", "The highest power factor is sought among the dopings of 10¹⁷ to 10²¹ per cm³ that give the coefficient the carriers' own sign, and leave the Fermi level within 0.5 eV of the gap.", "Doping only moves the Fermi level in the static crystal's bands, which is crude at 10²¹ per cm³. Phonon drag and polarons are left out, and whether the crystal can be so doped or so heated isn't calculated.", "The remaining notes are on the crystal's structure and ground state.", "The ground state's two gaps alone don't show whether spin–orbit coupling has inverted the bands.", "r²SCAN+rVV10 puts Cu's and Ag's filled d levels too high, so such a compound's gap is typically 0.6 to 1.1 eV too narrow, and can close.", "With spin–orbit coupling a gap in r²SCAN+rVV10 is usually too narrow, unless the bands are inverted, so it needn't be nearer the real one than the gap without."], "caution": "Some of these results are doubtful; see the notes after them.", "values": {"net_doping_per_cm3": [1e+18, 1e+19, 1e+20, 1e+21], "seebeck_coefficient_microvolt_per_K": {"300 K": [-426, -232, -61, -9], "600 K": [-428, -298, -112, -19], "900 K": [-225, -288, -151, -30]}, "seebeck_coefficient_with_scattering_by_density_of_states_microvolt_per_K": {"300 K": [-390, -200, -41, -13], "600 K": [-437, -266, -78, -14], "900 K": [-314, -280, -109, -10]}, "seebeck_coefficient_by_axis_microvolt_per_K": {"best conducting": {"300 K": [-427, -232, -61, -13], "600 K": [-419, -298, -113, -22], "900 K": [-204, -284, -152, -32]}, "second": {"300 K": [-425, -230, -60, 13], "600 K": [-461, -296, -108, -1], "900 K": [-330, -309, -142, -19]}, "third": {"300 K": [null, null, null, -7], "600 K": [null, null, null, -11], "900 K": [null, null, null, -28]}}, "conductivity_over_relaxation_time_1e18_per_ohm_m_s": {"300 K": [0.1, 1.0, 8.4, 25], "600 K": [0.11, 0.87, 7.4, 25], "900 K": [0.47, 0.89, 6.3, 25]}, "conductivity_over_relaxation_time_by_axis_1e18_per_ohm_m_s": {"best conducting": {"300 K": [0.24, 2.3, 19, 64], "600 K": [0.26, 2.0, 17, 63], "900 K": [1.1, 2.1, 15, 61]}, "second": {"300 K": [0.069, 0.68, 5.5, 10], "600 K": [0.07, 0.57, 4.8, 11], "900 K": [0.26, 0.56, 4.0, 11]}, "third": {"300 K": [null, null, null, 2.5], "600 K": [null, null, null, 2.1], "900 K": [null, null, null, 1.8]}}, "undoped_seebeck_coefficient_microvolt_per_K": {"300 K": -538, "600 K": -290, "900 K": -203}, "undoped_seebeck_coefficient_with_scattering_by_density_of_states_microvolt_per_K": {"300 K": -881, "600 K": -462, "900 K": -313}, "undoped_seebeck_coefficient_by_axis_microvolt_per_K": {"best conducting": {"300 K": -481, "600 K": -254, "900 K": -179}, "second": {"300 K": -774, "600 K": -453, "900 K": -326}, "third": {"300 K": null, "600 K": null, "900 K": null}}, "undoped_conductivity_over_relaxation_time_1e18_per_ohm_m_s": {"300 K": 0.00013, "600 K": 0.054, "900 K": 0.44}, "undoped_conductivity_over_relaxation_time_by_axis_1e18_per_ohm_m_s": {"best conducting": {"300 K": 0.00032, "600 K": 0.13, "900 K": 1.1}, "second": {"300 K": 7.9e-05, "600 K": 0.031, "900 K": 0.24}, "third": {"300 K": null, "600 K": null, "900 K": null}}, "undoped_carriers_of_each_sign_per_cm3": {"300 K": 1000000000000000.0, "600 K": 4.8e+17, "900 K": 4.7e+18}, "fermi_level_above_the_conduction_band_bottom_eV": {"300 K": [-0.07, 0.0, 0.12, 0.46], "600 K": [-0.18, -0.06, 0.1, 0.46], "900 K": [-0.2, -0.13, 0.07, 0.45]}, "conductivity_mass_in_electron_masses": {"300 K": [0.27, 0.28, 0.34, 1.1], "600 K": [0.32, 0.32, 0.38, 1.1], "900 K": [0.39, 0.39, 0.45, 1.1]}, "seebeck_mass_in_electron_masses": {"300 K": [0.59, 0.58, 0.45, null], "600 K": [0.51, 0.5, 0.45, 0.32], "900 K": [0.47, 0.47, 0.44, 0.33]}, "highest_power_factor_over_relaxation_time_1e10_W_per_m_K2_s": {"300 K": 6.1, "600 K": 11, "900 K": 15}, "doping_at_that_power_factor_per_cm3": {"300 K": 2e+19, "600 K": 4e+19, "900 K": 7e+19}, "seebeck_coefficient_at_that_power_factor_microvolt_per_K": {"300 K": -166, "600 K": -174, "900 K": -174}, "gap_of_these_bands_eV": 0.54}, "structure": {"cell": {"a": 9.26, "b": 4.551, "c": 10.009, "beta": 103.71}, "sites": [["Ag", "2e", 0.073, 0.25, 0.0804], ["Ba", "2e", 0.1878, 0.25, 0.7546], ["Bi", "2e", 0.6715, 0.25, 0.6504], ["Te", "2e", 0.1045, 0.25, 0.3783], ["Te", "2e", 0.559, 0.25, 0.3337], ["Te", "2e", 0.7554, 0.25, 0.9745]], "relaxed_in": "r²SCAN+rVV10", "starting_structure": "a calculated one from the Alexandria database"}, "ground_state": {"method": "r²SCAN+rVV10", "program": "dft", "energy_above_hull_meV_per_atom": 4, "magnetic_order": "none"}, "notes_on_the_results": {"notes": ["The bands are r²SCAN's, corrected by a fit to HSE06's own levels at 36 k-points. Near the edges the fit misses a point that is left out of it by about 2 meV, on average.", "The bands have a gap of 0.54 eV, against a gap of 0.31 eV in r²SCAN with spin–orbit coupling. HSE06 was made self-consistent on a thin k-mesh, which can widen a narrow gap by about 0.05 eV.", "Within 0.3 eV of their bottom, the conduction bands have minima at the zone-boundary point k = (0.5, 0, −0.5) (one valley). Here k is in the reciprocal axes of the conventional cell. Valleys with a barrier of under 15 meV between them count as one. Where two bands cross, the interpolation can make the crossing look like a valley.", "The sums count the calculated bands' states within 1.2 eV of the band edges, with BoltzTraP2's limit on the Fermi function's argument (fd._FD_XMAX) set to 60. For the second set, our script finds the mean squared velocity at each energy in bins of 0.005 meV, on up to eight randomly shifted k-meshes.", "BoltzTraP2 interpolated the bands from 851 k-points that symmetry leaves distinct, and misses further points near the edges by about 1 meV. The crystal's lattice planes lie up to 9.7 Å apart, so each k-point near a band edge was put on a line of 16 across the zone, at right angles to those planes. As a check, the sums were repeated with lines of half as many, and with a Fourier series that is smoother from one line to the next, each time with other random shifts. That changes the given tables of Seebeck coefficients and conductivities by 4% or less, with a coefficient's size taken as at least 86 μV/K and at most 500. Any that it changes by over 5%, or doesn't give, is null, as is an axis's coefficient wherever its conductivity is. So is any mass or power factor that rests on one, or itself changes by over 10%, or whose best doping isn't settled. The values along an axis are null wherever it conducts under 2% as well as the best, since the fit's errors of a few meV can exceed the bands' own dispersion along it. A Seebeck mass is also null where the coefficient is under 10 μV/K in size.", "The undoped crystal's own electrons and holes change the coefficient by 10 μV/K or more up to 10¹⁸ per cm³ at 600 K and up to 10¹⁹ at 900 K, and the second set's often at heavier doping and lower temperature too. Those values hang on the gap, and on giving electrons and holes the same relaxation time.", "The values without an axis are for grains of all orientations side by side. In so low a symmetry the axes are the conductivity's principal ones, which are found anew at each doping and temperature. It can conduct under 5% as well along the third as it does at best, so the coefficient there is of little use, and a few carriers of the other sign can set it."]}, "run_times": {"this_property": ["r²SCAN single point, 2 runs (12 atoms): 13 s (30 k-points) and 23 s (100 k-points) on 4 vCPUs (AMD EPYC).", "r²SCAN single point with band energies (12 atoms, 30 k-points, bands at 69 k-points): 17 s on 16 vCPUs (AMD EPYC).", "r²SCAN single point with band energies, 3 runs (12 atoms, 30 k-points): from 16 s (bands at 11 k-points) to 16 s (bands at 10 k-points) on 4 vCPUs (AMD EPYC), summing to 48 s.", "r²SCAN+SOC single point with band energies, 7 runs (12 atoms, 30 k-points): from 10 s (bands at 6 k-points) to 1.8 min (bands at 75 k-points) on 16 vCPUs, summing to 5.2 min.", "Gaussian-process model of a hybrid's correction to the bands, 3 runs: 1 to 2 s each on 4 vCPUs (Intel Xeon), summing to 4 s.", "HSE06+SOC single point with band energies, 4 runs (12 atoms, 12 k-points, light settings): from 52 s (bands at 6 k-points) to 2.4 min (bands at 9 k-points) on 32 vCPUs, summing to 6.4 min.", "r²SCAN+SOC single point with band energies, 7 runs (12 atoms, 30 k-points, bands at 82 k-points): 2.1 to 4.3 min each on 16 vCPUs (Intel Xeon), summing to 20 min.", "BoltzTraP2, band interpolation and Boltzmann transport, 3 runs (12 atoms, 8 bands): from 22 s to 33 s (both of those: 851 irreducible k-points) on 4 vCPUs (AMD EPYC), summing to 84 s.", "BoltzTraP2, band interpolation and search for valleys (12 atoms, 8 bands, 283 irreducible k-points): 12 s on 4 vCPUs (AMD EPYC).", "Together these used 11 vCPU-hours."]}}